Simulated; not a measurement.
{"formula": "Zn2MoO4(TeO3)", "space_group": "P2_1", "property": "Raman spectrum", "method": {"name": "harmonic modes at Γ, from force constants, Born charges and Raman tensors by perturbation theory in r²SCAN, with Placzek's formula for a powder's areas at 532 nm and 300 K, off resonance", "program": "The DFT code, with our own scripts for the modes, their symmetries and their areas", "known_error": "In our tests on 40 insulators, half of 110 measured Raman lines were met within 1.4%, and nine in ten within 7%; the line of largest area was the one that is measured strongest in 8 of 10 crystals (whose spectra we took from memory), and no efficiency was set against a measured one."}, "notes": ["Strongest means of largest area. Widths aren't calculated, and a narrow line may stand taller.", "Only a few kinds of bond are examined in naming a mode's motion, so it may also stretch others.", "Stability away from Γ wasn't calculated.", "The values leave out spin–orbit coupling.", "The remaining notes are on the crystal's structure and ground state.", "In a wide-gap oxide of Ti, V, Nb, Ta, Mo or W, the gap in r²SCAN is typically 0 to 15% below the measured edge of absorption, by our tests."], "structure": {"cell": {"a": 5.163, "b": 8.43, "c": 7.267, "beta": 99.53}, "sites": [["Zn", "2a", 0.0233, 0, 0.2616], ["Zn", "2a", 0.4476, 0.176, 0.9859], ["Mo", "2a", 0.4227, 0.67, 0.4832], ["Te", "2a", 0.0141, 0.8886, 0.8574], ["O", "2a", 0.1882, 0.346, 0.954], ["O", "2a", 0.2057, 0.6972, 0.8689], ["O", "2a", 0.2212, 0.5204, 0.5522], ["O", "2a", 0.2454, 0.8484, 0.4473], ["O", "2a", 0.2522, 0.9891, 0.0487], ["O", "2a", 0.2872, 0.1935, 0.3453], ["O", "2a", 0.4966, 0.1096, 0.7337]], "relaxed_in": "r²SCAN", "starting_structure": "a measured one from the Crystallography Open Database"}, "values": {"lines_allowed_by_symmetry": 63, "strongest_line_cm-1": 934, "strongest_line_percent_of_area": 24, "strongest_line_efficiency_1e-9_per_cm_per_sr": 370, "total_efficiency_1e-9_per_cm_per_sr": 1500, "lines": [{"frequency_cm-1": 64, "symmetry": "B", "area_percent_of_strongest": 2, "kinetic_energy_and_motion": "O 33%, Mo 29%, Te 26%"}, {"frequency_cm-1": 77, "symmetry": "A", "area_percent_of_strongest": 5, "kinetic_energy_and_motion": "Zn 38%, Mo 23%, O 21%"}, {"frequency_cm-1": 79, "symmetry": "A", "area_percent_of_strongest": 9, "kinetic_energy_and_motion": "O 33%, Mo 32%, Te 21%"}, {"frequency_cm-1": 82, "symmetry": "B", "area_percent_of_strongest": 3, "kinetic_energy_and_motion": "O 47%, Mo 38%"}, {"frequency_cm-1": 85, "symmetry": "A", "area_percent_of_strongest": 13, "kinetic_energy_and_motion": "Te 51%, O 25%, Zn 16%"}, {"frequency_cm-1": 87, "symmetry": "A", "area_percent_of_strongest": 11, "kinetic_energy_and_motion": "Zn 39%, Te 27%, O 22%"}, {"frequency_cm-1": 101, "symmetry": "A", "area_percent_of_strongest": 2, "kinetic_energy_and_motion": "O 57%, Zn 28%"}, {"frequency_cm-1": 103, "symmetry": "B", "area_percent_of_strongest": 3, "kinetic_energy_and_motion": "Zn 38%, O 33%, Te 24%"}, {"frequency_cm-1": 107, "symmetry": "A", "area_percent_of_strongest": "<1", "kinetic_energy_and_motion": "O 49%, Te 19%, Zn 18%"}, {"frequency_cm-1": 107, "symmetry": "B", "area_percent_of_strongest": "<1", "kinetic_energy_and_motion": "O 39%, Zn 27%, Te 21%"}, {"frequency_cm-1": 116, "symmetry": "B", "area_percent_of_strongest": 4, "kinetic_energy_and_motion": "Zn 35%, O 34%, Te 26%"}, {"frequency_cm-1": 132, "symmetry": "A", "area_percent_of_strongest": 4, "kinetic_energy_and_motion": "O 40%, Zn 40%"}, {"frequency_cm-1": 132, "symmetry": "B", "area_percent_of_strongest": 2, "kinetic_energy_and_motion": "Zn 48%, O 34%"}, {"frequency_cm-1": 136, "symmetry": "B", "area_percent_of_strongest": "<1", "kinetic_energy_and_motion": "O 50%, Zn 41%"}, {"frequency_cm-1": 145, "symmetry": "A", "area_percent_of_strongest": 2, "kinetic_energy_and_motion": "O 70%, Zn 19%"}, {"frequency_cm-1": 154, "symmetry": "A", "area_percent_of_strongest": "<1", "kinetic_energy_and_motion": "Zn 48%, O 33%, Mo 17%"}, {"frequency_cm-1": 155, "symmetry": "B", "area_percent_of_strongest": 1, "kinetic_energy_and_motion": "O 42%, Zn 29%, Te 23%"}, {"frequency_cm-1": 164, "symmetry": "A", "area_percent_of_strongest": 4, "kinetic_energy_and_motion": "O 53%, Zn 36%"}, {"frequency_cm-1": 166, "symmetry": "B", "area_percent_of_strongest": 1, "kinetic_energy_and_motion": "O 66%, Zn 23%"}, {"frequency_cm-1": 170, "symmetry": "A", "area_percent_of_strongest": 2, "kinetic_energy_and_motion": "Zn 39%, Te 32%, O 24%"}, {"frequency_cm-1": 177, "symmetry": "B", "area_percent_of_strongest": "<1", "kinetic_energy_and_motion": "Zn 62%, Te 18%, O 17%"}, {"frequency_cm-1": 182, "symmetry": "A", "area_percent_of_strongest": "<1", "kinetic_energy_and_motion": "O 59%, Zn 30%"}, {"frequency_cm-1": 196, "symmetry": "B", "area_percent_of_strongest": "<1", "kinetic_energy_and_motion": "Zn 58%, O 28%"}, {"frequency_cm-1": 198, "symmetry": "A", "area_percent_of_strongest": 1, "kinetic_energy_and_motion": "Zn 57%, O 31%"}, {"frequency_cm-1": 204, "symmetry": "B", "area_percent_of_strongest": "<1", "kinetic_energy_and_motion": "Zn 53%, O 31%"}, {"frequency_cm-1": 207, "symmetry": "A", "area_percent_of_strongest": 1, "kinetic_energy_and_motion": "Zn 56%, O 37%"}, {"frequency_cm-1": 232, "symmetry": "B", "area_percent_of_strongest": 2, "kinetic_energy_and_motion": "O 62%, Zn 22%"}, {"frequency_cm-1": 260, "symmetry": "B", "area_percent_of_strongest": 2, "kinetic_energy_and_motion": "O 77%"}, {"frequency_cm-1": 262, "symmetry": "A", "area_percent_of_strongest": 1, "kinetic_energy_and_motion": "O 53%, Zn 27%"}, {"frequency_cm-1": 277, "symmetry": "A", "area_percent_of_strongest": 10, "kinetic_energy_and_motion": "O 62%, Zn 23%"}, {"frequency_cm-1": 283, "symmetry": "B", "area_percent_of_strongest": 2, "kinetic_energy_and_motion": "O 82%"}, {"frequency_cm-1": 287, "symmetry": "B", "area_percent_of_strongest": 3, "kinetic_energy_and_motion": "O 71%, Zn 16%"}, {"frequency_cm-1": 290, "symmetry": "A", "area_percent_of_strongest": 2, "kinetic_energy_and_motion": "O 86%"}, {"frequency_cm-1": 308, "symmetry": "B", "area_percent_of_strongest": 10, "kinetic_energy_and_motion": "O 71%, Zn 18%"}, {"frequency_cm-1": 310, "symmetry": "A", "area_percent_of_strongest": 6, "kinetic_energy_and_motion": "O 84%"}, {"frequency_cm-1": 319, "symmetry": "B", "area_percent_of_strongest": "<1", "kinetic_energy_and_motion": "O 85%"}, {"frequency_cm-1": 327, "symmetry": "A", "area_percent_of_strongest": 5, "kinetic_energy_and_motion": "O 87%"}, {"frequency_cm-1": 333, "symmetry": "A", "area_percent_of_strongest": 11, "kinetic_energy_and_motion": "O 86%"}, {"frequency_cm-1": 336, "symmetry": "B", "area_percent_of_strongest": 6, "kinetic_energy_and_motion": "O 88%"}, {"frequency_cm-1": 341, "symmetry": "A", "area_percent_of_strongest": 9, "kinetic_energy_and_motion": "O 90%"}, {"frequency_cm-1": 351, "symmetry": "B", "area_percent_of_strongest": 20, "kinetic_energy_and_motion": "O 95%"}, {"frequency_cm-1": 387, "symmetry": "A", "area_percent_of_strongest": 7, "kinetic_energy_and_motion": "O 89%"}, {"frequency_cm-1": 395, "symmetry": "A", "area_percent_of_strongest": 7, "kinetic_energy_and_motion": "O 84%"}, {"frequency_cm-1": 399, "symmetry": "B", "area_percent_of_strongest": "<1", "kinetic_energy_and_motion": "O 85%"}, {"frequency_cm-1": 423, "symmetry": "B", "area_percent_of_strongest": "<1", "kinetic_energy_and_motion": "O 86%"}, {"frequency_cm-1": 476, "symmetry": "B", "area_percent_of_strongest": 1, "kinetic_energy_and_motion": "O 94%"}, {"frequency_cm-1": 489, "symmetry": "A", "area_percent_of_strongest": 3, "kinetic_energy_and_motion": "O 91%"}, {"frequency_cm-1": 511, "symmetry": "A", "area_percent_of_strongest": 22, "kinetic_energy_and_motion": "O 91%"}, {"frequency_cm-1": 518, "symmetry": "B", "area_percent_of_strongest": 2, "kinetic_energy_and_motion": "O 85%"}, {"frequency_cm-1": 662, "symmetry": "A", "area_percent_of_strongest": 5, "kinetic_energy_and_motion": "O 92%"}, {"frequency_cm-1": 674, "symmetry": "B", "area_percent_of_strongest": 2, "kinetic_energy_and_motion": "O 90%"}, {"frequency_cm-1": 690, "symmetry": "A", "area_percent_of_strongest": 5, "kinetic_energy_and_motion": "O 91%"}, {"frequency_cm-1": 714, "symmetry": "B", "area_percent_of_strongest": 7, "kinetic_energy_and_motion": "O 91%"}, {"frequency_cm-1": 734, "symmetry": "B", "area_percent_of_strongest": 4, "kinetic_energy_and_motion": "O 90%"}, {"frequency_cm-1": 753, "symmetry": "A", "area_percent_of_strongest": 56, "kinetic_energy_and_motion": "O 89%"}, {"frequency_cm-1": 779, "symmetry": "A", "area_percent_of_strongest": 8, "kinetic_energy_and_motion": "O 85%; stretches Mo–O"}, {"frequency_cm-1": 802, "symmetry": "B", "area_percent_of_strongest": "<1", "kinetic_energy_and_motion": "O 83%; stretches Mo–O"}, {"frequency_cm-1": 810, "symmetry": "A", "area_percent_of_strongest": 1, "kinetic_energy_and_motion": "O 80%, Mo 20%; stretches Mo–O"}, {"frequency_cm-1": 854, "symmetry": "B", "area_percent_of_strongest": 1, "kinetic_energy_and_motion": "O 82%, Mo 17%; stretches Mo–O"}, {"frequency_cm-1": 863, "symmetry": "A", "area_percent_of_strongest": 5, "kinetic_energy_and_motion": "O 84%, Mo 16%; stretches Mo–O"}, {"frequency_cm-1": 908, "symmetry": "B", "area_percent_of_strongest": 5, "kinetic_energy_and_motion": "O 82%, Mo 18%; stretches Mo–O"}, {"frequency_cm-1": 927, "symmetry": "B", "area_percent_of_strongest": 9, "kinetic_energy_and_motion": "O 97%; stretches Mo–O"}, {"frequency_cm-1": 934, "symmetry": "A", "area_percent_of_strongest": 100, "kinetic_energy_and_motion": "O 99%; stretches Mo–O"}], "optical_modes_by_where_symmetry_allows_them": {"Raman and infrared": "32A + 31B"}, "mean_electronic_permittivity": 3.82}, "ground_state": {"method": "r²SCAN", "program": "dft", "energy_above_hull_meV_per_atom": 0, "magnetic_order": "none"}, "notes_on_the_results": {"notes": ["In the vibration at 934 cm⁻¹, with the largest move of an atom taken as 0.1 Å, the first-order changes of length include +0.05 to +0.10 Å for Mo–O (1.76 to 1.79 Å long, and changing most at 1.76) and −0.09 to 0.00 Å for Zn–O (1.93 to 2.18 Å long, and changing most at 2.06).", "Polar modes are given at their transverse frequencies, with only the Raman area that is scattered within about 15 cm⁻¹ of those. Their longitudinal and oblique waves scatter at other frequencies, up to 942 cm⁻¹, and are left out of the lines, the total and the shares."]}, "run_times": {"this_property": ["r²SCAN DFPT Γ-point phonons, permittivity and Born charges with their ground state (22 atoms, 36 k-points, further k-points of its own for the field's response): 92 s on 16 vCPUs (AMD EPYC).", "r²SCAN DFPT Raman tensors and χ⁽²⁾ with their ground state (22 atoms, 18 k-points, 36-point k-mesh for the density and further k-points of its own for the field's response): 1.9 min on 16 vCPUs (AMD EPYC).", "Together these used 55 vCPU-minutes."]}}